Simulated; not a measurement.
{"formula": "CaMg3Au", "space_group": "P2_1/m", "property": "orbital make-up of the electronic states", "method": {"name": "r²SCAN, with Löwdin's projections of the states", "program": "our DFT code", "known_error": "In our tests on 61 crystals, our DFT code and VASP agreed within 0.05 eV on a centre and 1 point on a share nine times in ten, but another choice of orbitals often changes a share by 10 to 60% of itself, and typically moves a centre by 0.1 eV, or by 0.3 for an early metal's d and 0.7 for a metal's p."}, "notes": ["Our DFT code projects the states on free atoms' orbitals, made orthogonal by Löwdin's method, and our own script averages over energy, so counts and shares are approximate.", "A shell's centre is the mean energy of the middle 80% of its filled states, over all its element's atoms, and its marks are the means around their 10% and 90% points. Its count includes its share of the bonds, so a formally empty shell has one too.", "Energies are from the Fermi level, and states are counted down to −12 eV. A shell may have gaps between its marks, so its centre is a mean and needn't be a level. Weight in a distant band can pull a mark far out, and the centre too.", "Densities of states are of both spins, and are converged to about 5%, except beside narrow peaks and in dips. Those at the Fermi level are averaged over about 0.1 eV, so beside a steep edge they take in its tail.", "The empty d shell of Ca is projected on for the shares, and not for the counts.", "The d shell of Ca is wide enough to take in part of the neighbours' states, so its weight at the Fermi level can be too high.", "These states are calculated without spin–orbit coupling, which would split Au 5d."], "caution": "Some of these results are doubtful; see the notes after them.", "structure": {"cell": {"a": 5.714, "b": 5.963, "c": 7.478, "beta": 110.45}, "sites": [["Ca", "2e", 0.0932, 0.25, 0.3843], ["Mg", "2e", 0.0411, 0.25, 0.8919], ["Mg", "4f", 0.4919, 0.5016, 0.2033], ["Au", "2e", 0.6715, 0.25, 0.5396]], "relaxed_in": "r²SCAN", "starting_structure": "a calculated one from the Alexandria database"}, "values": {"filled_shells": {"Au 5d": {"electrons_per_atom": 9.8, "centre_eV": -5.05, "lower_mark_eV": -5.5, "upper_mark_eV": -4.3}}, "states_at_the_fermi_level_per_eV_per_atom": 0.52, "mean_states_per_eV_per_atom_in_ranges_from_the_fermi_level": {"−1.5 to 0 eV": 0.41, "−0.3 to 0 eV": 0.5, "0 to 0.3 eV": 0.51, "0 to 1.5 eV": 0.42}, "shares_at_the_fermi_level_percent": {"Ca 3d": 24, "Au 5d": 1, "the rest": 74}, "states_at_the_fermi_level_per_eV_per_atom_of_its_element": {"Ca 3d": 0.63, "Au 5d": 0.037}}, "ground_state": {"method": "r²SCAN", "program": "our DFT code", "energy_above_hull_meV_per_atom": 50, "magnetic_order": "none"}, "notes_on_the_results": {"notes": ["Within 1.5 eV of the Fermi level the density of states, per eV and atom and averaged over about 0.1 eV, is highest (0.53) at +0.05 eV. Within 1.5 eV of the Fermi level it is lowest (0.34) at −0.80 eV.", "The rest of the states lies in shells that aren't named, such as most elements' outer s, or in no orbital, as between the atoms. At the Fermi level it is so large that the named shells are a poor description. Most metals' empty p shells aren't projected on, so their neighbours' counts and shares take in part of that weight."]}, "run_times": {"this_property": ["Our DFT code, r²SCAN single point with density of states, 2 runs (10 atoms, 210 k-points, 1,320-point k-mesh for the density of states): 33 to 34 s each on 16 vCPUs (AMD EPYC).", "Of these, the runs added for the analysis of the shells (methods run: r²SCAN) used 8.8 vCPU-minutes.", "Of these, the runs added for the analysis of the Fermi level (methods run: r²SCAN) used 9.1 vCPU-minutes.", "A calculation may also rest on runs that weren't added for it."]}}